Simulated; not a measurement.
{"formula": "RbPSe6", "space_group": "Pca2_1", "property": "the gap in a hybrid that is tuned to an exact condition in this crystal", "method": {"name": "an optimally tuned hybrid, starting from the crystal as relaxed in r²SCAN+rVV10", "program": "Our DFT code; Quantum ESPRESSO 7.5 and the patched development version 8.0dev_s227 for the tuning; Wannier90 4.0.3", "run_in": "an optimally tuned hybrid with spin–orbit coupling", "in_general": "It is a PBE-based variant of Wing et al.'s hybrid (arXiv:2012.03278). Exact exchange has a share 1/ε∞ at long range. At short range it is tuned until removing an electron from a valence Wannier function costs its level's depth. Elements beyond Ni bring spin–orbit coupling. On 16 simple solids' measured cells, ours missed measured gaps by 0.13 eV on average, 0.4 at worst, allowing for omitted zero-point motion. Quantum ESPRESSO gives the energies, Wannier90 the function, pydefect the images' term and our DFT code the bands. Our own scripts find the share and the function's level and spread, and take spin–orbit coupling and off-mesh edges from a simpler hybrid.", "caveats": ["With r²SCAN's permittivity in place of a hybrid's, this version's gaps lay 0.1 eV under the published method's on average in 16 solids, and 0.3 eV under at most."]}, "notes": ["The crystal as relaxed in r²SCAN+rVV10 was calculated, with no atom moved, in a hybrid based on PBE whose share of exact exchange changes smoothly with the distance between electrons, from one value to another, and is half-way at 1.3 Å. That distance, set by a range parameter of 0.2 per bohr, is held fixed. Quantum ESPRESSO and Wannier90 tuned the share, and our DFT code gave the bands."], "values": {"band_gap_by_the_optimally_tuned_hybrid_in_eV": 3.05, "excess_of_the_least_direct_gap_over_the_band_gap_by_the_optimally_tuned_hybrid_in_eV": 0.04, "tuned_share_of_exact_exchange_at_short_range_in_%": 32.7, "spread_of_the_Wannier_function_that_it's_tuned_on_in_Å²": 2.69}, "structure": {"cell": {"a": 11.792, "b": 6.852, "c": 11.414}, "sites": [["Rb", "4a", 0.1317, 0.185, 0], ["P", "4a", 0.1659, 0.7714, 0.3091], ["Se", "4a", 0.0833, 0.6735, 0.1348], ["Se", "4a", 0.1051, 0.2559, 0.6889], ["Se", "4a", 0.1246, 0.0749, 0.3384], ["Se", "4a", 0.1297, 0.9327, 0.6098], ["Se", "4a", 0.1354, 0.5629, 0.4477], ["Se", "4a", 0.1456, 0.7352, 0.7798]], "relaxed_in": "r²SCAN+rVV10", "starting_structure": "a measured one from the Crystallography Open Database"}, "notes_on_the_results": {"notes": ["At long range the share is 15.2%, the inverse of the electronic permittivity, which by perturbation theory in r²SCAN is 6.59, the mean of the principal values 6.19, 6.68 and 6.89.", "The share at short range was tuned on a Wannier function of the topmost isolated valence bands (14 per formula unit). Of the functions nearest to Se, which make up 94% of the levels near the valence top, it had the highest mean level in a first trial. Its centre is at Se, and its spread is 2.69 Å².", "In exact theory, taking an electron out of the highest filled level costs just that level's depth. A solid's bands are too spread out to show whether a hybrid obeys this, so it is asked of the function. In a cell of 64 atoms, with 0.26 eV added for the hole's periodic images, taking the electron out cost 0.11 eV more than the depth at a share of 26%, and 0.01 eV more than the depth at a share of 32%. A straight line through those gives the tuned share, 32.7%. An error of a tenth in the images' term would move that by 1.5 points.", "Band gap in the tuned hybrid, with spin–orbit coupling: 3.05 eV, indirect, from a point near k = (0.5, 0.08, 0.33) to a point near k = (0.42, 0.12, 0). At their nearest, the two edges' k-points lie 0.19 Å⁻¹ apart. The least direct gap is 3.09 eV, at a point near k = (0.35, 0.13, 0.04). Without the coupling the band gap is 3.12 eV, and direct. The change that the coupling makes was found on a coarser k-mesh. Here k is in the reciprocal axes of the conventional cell."]}, "run_times": {"this_calculation": ["Our DFT code, r²SCAN DFPT permittivity and Born charges with their ground state (32 atoms, 16 k-points, further k-points of its own for the field's response): 5.3 min on 16 vCPUs (Intel Xeon).", "pydefect, image-charge correction: 3 s on 4 vCPUs (AMD EPYC).", "Our DFT code, PBE-based global hybrid single point with band energies, 2 runs (32 atoms): 4.9 min (8 k-points, bands at 7 k-points) and 5.0 min (4 k-points, bands at 9 k-points) on 32 vCPUs (AMD EPYC).", "Our DFT code, range-separated hybrid single point, 2 runs (32 atoms): 75 s (4 k-points) and 2.3 min (8 k-points) on 32 vCPUs (AMD EPYC).", "Our DFT code, r²SCAN+SOC single point with band energies (32 atoms, 12 k-points, with a search for the band edges over many further k-points): 1.8 min on 16 vCPUs (Intel Xeon).", "Our DFT code, PBE-based global hybrid+SOC single point with band energies (32 atoms, 4 k-points, bands at 5 k-points): 30 min on 32 vCPUs (AMD EPYC)."]}}